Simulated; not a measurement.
{"formula": "La2W2O9", "space_group": "P-1", "property": "band gap under pressure", "method": {"name": "r²SCAN, from cells of slightly less and more volume with the shape and atoms relaxed, at 0 K", "program": "dft", "known_error": "In our tests of r²SCAN on nine mostly stiff crystals without moments, the gap's dE/d ln V was on average 1.0 eV from the measured one and its dE/dP 7 meV per GPa, though a soft crystal's error per GPa can be many times that."}, "notes": ["The slopes leave out spin–orbit coupling, which can change them.", "The remaining notes are on the crystal's structure and ground state.", "In a wide-gap oxide of Ti, V, Nb, Ta, Mo or W, the gap in r²SCAN is typically 0 to 15% below the measured edge of absorption, by our tests."], "caution": "Some of these results are doubtful; see the notes after them.", "structure": {"cell": {"a": 7.048, "b": 7.291, "c": 7.305, "alpha": 70.41, "beta": 83.42, "gamma": 84.98}, "sites": [["La", "2i", 0.124, 0.4123, 0.2708], ["La", "2i", 0.3427, 0.8486, 0.7419], ["W", "2i", 0.222, 0.9384, 0.2711], ["W", "2i", 0.3435, 0.3543, 0.7972], ["O", "2i", 0.0091, 0.0956, 0.2287], ["O", "2i", 0.1582, 0.7458, 0.4908], ["O", "2i", 0.1545, 0.3539, 0.6502], ["O", "2i", 0.1818, 0.5282, 0.9039], ["O", "2i", 0.2275, 0.818, 0.0887], ["O", "2i", 0.3127, 0.0899, 0.4167], ["O", "2i", 0.3565, 0.1971, 0.0545], ["O", "2i", 0.4787, 0.4649, 0.2919], ["O", "2i", 0.4873, 0.1543, 0.7233]], "relaxed_in": "r²SCAN", "starting_structure": "a measured one from the Crystallography Open Database"}, "values": {"gap_slope_with_pressure_meV_per_GPa": null, "gap_slope_with_log_volume_eV": null, "least_direct_gap_slope_with_log_volume_eV": null, "hydrostatic_bulk_modulus_GPa": 97.6}, "ground_state": {"method": "r²SCAN", "program": "dft", "energy_above_hull_meV_per_atom": 0, "band_gap_eV": 3.47, "band_gap_with_spin_orbit_eV": 3.44, "magnetic_order": "none"}, "notes_on_the_results": {"notes": ["With 2% less and more volume (steps of 0.02 in ln V), and the shape and atoms relaxed, the pressure changes by +2.17 and −1.73 GPa, which is a bulk modulus of 97.6 GPa. Each 1% of volume changes a by 0.17%, b by 0.54% and c by 0.25%, and the angles too.", "The r²SCAN gap changes by −24 meV when squeezed and by +35 meV when stretched. Those make no single slope. The squeezed side alone gives a dE/d ln V of 1.21 eV and the stretched side 1.74, and neither counts as a result.", "The least direct gap changes by −24 meV when squeezed and by +35 meV when stretched. Those make no single slope. The squeezed side alone gives a dE/d ln V of 1.21 eV and the stretched side 1.74, and neither counts as a result."]}, "run_times": {"this_property": ["r²SCAN relaxation in a fixed cell, 11 runs (26 atoms, 120 k-points): from 1.9 min (6 steps) to 4.5 min (8 steps) on 16 vCPUs, summing to 33 min.", "r²SCAN single point with band energies, 3 runs (26 atoms, 36 k-points): from 17 s (bands at 68 k-points) to 18 s (bands at 69 k-points) on 16 vCPUs (AMD EPYC), summing to 53 s.", "Together these used 8.9 vCPU-hours."]}}